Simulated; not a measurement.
{"material": "amorphous NbSmO₄ on Ge", "family": "amorphous insulators on silicon, germanium and other cubic channels", "design": {"channel": "Ge", "host": "Sm", "guest": "Nb", "share": 0.5, "nitrogen": 0}, "what": "one periodic stack of amorphous NbSmO₄ and Ge(001), with two interfaces", "formula": "Nb20Sm20Ge88O96", "method": "A stack is periodic, with two abrupt interfaces on Ge(001), and has no native oxide, interlayer, hydrogen or fixed charge. The insulator has just enough extra anions to take the electrons of the faces' cut bonds. The insulator was melted and quenched between the faces by the learned potential PET-MAD, with every mass set to 25 u, under restraints that keep the channel whole, its back bonds free of anions, the anions apart and the film unpolarised. Then r²SCAN relaxed it for up to about eight steps at one k-point, with the channel's inner planes held, and lined up the two sides by the potentials at their atoms. The insulator's edges are medians over 6 cells of the glass alone, which PET-MAD quenched and r²SCAN relaxed. They are from PBE0 with 1/ε∞ of exact exchange, in one snapshot of PET-MAD's zero-point and 300 K vibrations. The channel's edges are HSE06's at r²SCAN's lattice, with the valence edge raised as spin–orbit coupling raises r²SCAN's. The code is our DFT code, but for the channel's lattice and spin–orbit shift and the glass's ε∞, which are VASP's.", "check_against_measurements": {"summary": "This method failed its check, against internal photoemission from one group on 12 channels and photoemission from seven groups on silicon. Between channels, a change in the insulator's conduction edge over the channel's valence edge was 0.68 eV off (root mean square), where 0.5 was allowed and predicting no change gives 0.70. A change of insulator was 0.69 eV off for electrons, against 0.64, and 0.87 for holes, against 0.92. Without silica, both were about twice as far off as predicting no change. Against internal photoemission, the conduction edges of insulators other than silica lay 0.5 eV too low on silicon, on average, and 0.5 eV too high on germanium. Barriers for holes were 0.7 eV too high on average, and Al₂O₃'s and HfO₂'s on silicon 0.9 to 2.3 eV too high. Nine of the alloy channels weren't compared, SiGe among them. The channel's gap, which the barrier for electrons subtracts, is unchecked, as are the density, the permittivity and the bonds.", "properties": {}}, "known_limit": "Where our DFT code holds a lanthanide's 4f shell in the core, it uses pslibrary's PAW files with an added f projector. That projector was set by agreement with VASP, so a repeat in VASP isn't wholly independent.", "caveats": ["The potential feels no long-range field, and it sets where the ions near the interface end up, and so the interface's dipole. Melting eight pairs again in r²SCAN moved their mean barriers by up to 0.7 eV, and the standard errors leave that out.", "A stack has a gap if r²SCAN gives it over 0.3 eV at its one k-point. The others are averaged in, and the mean is unsound if they are the majority.", "The learned potential treated Sm as Y. DFT has Sm with its 4f shell in the core, so the edges leave out any 4f levels.", "By our own rule, a cell is partly crystallised if its cations' strongest Bragg peak is over half a perfect crystal's. Glassy ones have 0.15 to 0.4 of it, and some lie between.", "The hybrid's gaps of these glasses can miss those of real films by about 2 eV either way. Silica's is 9.9 eV against a measured 8.9 (Afanas'ev and Stesmans, 2000)."], "this_stack": {"electron_barrier_ev": 2.256, "hole_barrier_ev": 2.567, "r2scan_gap_at_one_k_point_ev": 0.79}, "mean_of_all_stacks": {"electron_barrier_ev": 1.969, "hole_barrier_ev": 2.855, "percent_with_a_gap": 100.0}, "partly_crystallised": false, "strongest_bragg_peak_of_the_cations": 0.193, "mean_atom_of_the_channel_faces": {"bonds_to_insulator_anions": 2.0, "bonds_to_insulator_cations": 0.0, "bonds_along_the_face": 0.0, "share_with_under_four_bonds": 0.0}, "largest_force_left_ev_angstrom": 0.119, "quench_ps": 14.1, "structure_from_learned_potential": {"lattice_angstrom": [[11.361, 0.0, 0.0], [0.0, 11.361, 0.0], [0.0, 0.0, 33.532]], "sites_fractional": [["Ge", 0.0058, 0.0101, 0.4244], ["Ge", 0.2408, 0.2208, 0.4279], ["Ge", 0.0437, 0.5478, 0.4326], ["Ge", 0.2557, 0.7516, 0.4186], ["Ge", 0.4642, 0.956, 0.4258], ["Ge", 0.7797, 0.2786, 0.4336], ["Ge", 0.5346, 0.5418, 0.4324], ["Ge", 0.7535, 0.747, 0.42], ["Ge", 0.1336, 0.384, 0.3898], ["Ge", 0.3763, 0.1135, 0.3827], ["Ge", 0.1226, 0.8763, 0.3804], ["Ge", 0.3887, 0.6245, 0.3822], ["Ge", 0.6283, 0.3799, 0.3899], ["Ge", 0.8689, 0.1323, 0.3852], ["Ge", 0.6206, 0.8727, 0.3818], ["Ge", 0.8906, 0.6226, 0.3832], ["Ge", 0.0035, 0.2561, 0.3431], ["Ge", 0.2483, 0.0008, 0.3385], ["Ge", 0.0001, 0.7513, 0.3387], ["Ge", 0.2553, 0.4987, 0.3419], ["Ge", 0.503, 0.2524, 0.3434], ["Ge", 0.7481, 0.0034, 0.3413], ["Ge", 0.5022, 0.7506, 0.338], ["Ge", 0.7527, 0.4977, 0.3423], ["Ge", 0.125, 0.125, 0.2965], ["Ge", 0.375, 0.375, 0.2965], ["Ge", 0.125, 0.625, 0.2965], ["Ge", 0.375, 0.875, 0.2965], ["Ge", 0.625, 0.125, 0.2965], ["Ge", 0.875, 0.375, 0.2965], ["Ge", 0.625, 0.625, 0.2965], ["Ge", 0.875, 0.875, 0.2965], ["Ge", 0.0, 0.0, 0.2541], ["Ge", 0.25, 0.25, 0.2541], ["Ge", 0.0, 0.5, 0.2541], ["Ge", 0.25, 0.75, 0.2541], ["Ge", 0.5, 0.0, 0.2541], ["Ge", 0.75, 0.25, 0.2541], ["Ge", 0.5, 0.5, 0.2541], ["Ge", 0.75, 0.75, 0.2541], ["Ge", 0.125, 0.375, 0.2118], ["Ge", 0.375, 0.125, 0.2118], ["Ge", 0.125, 0.875, 0.2118], ["Ge", 0.375, 0.625, 0.2118], ["Ge", 0.625, 0.375, 0.2118], ["Ge", 0.875, 0.125, 0.2118], ["Ge", 0.625, 0.875, 0.2118], ["Ge", 0.875, 0.625, 0.2118], ["Ge", 0.0, 0.25, 0.1694], ["Ge", 0.25, 0.0, 0.1694], ["Ge", 0.0, 0.75, 0.1694], ["Ge", 0.25, 0.5, 0.1694], ["Ge", 0.5, 0.25, 0.1694], ["Ge", 0.75, 0.0, 0.1694], ["Ge", 0.5, 0.75, 0.1694], ["Ge", 0.75, 0.5, 0.1694], ["Ge", 0.125, 0.125, 0.1271], ["Ge", 0.375, 0.375, 0.1271], ["Ge", 0.125, 0.625, 0.1271], ["Ge", 0.375, 0.875, 0.1271], ["Ge", 0.625, 0.125, 0.1271], ["Ge", 0.875, 0.375, 0.1271], ["Ge", 0.625, 0.625, 0.1271], ["Ge", 0.875, 0.875, 0.1271], ["Ge", 0.9999, 0.9985, 0.0824], ["Ge", 0.2483, 0.2478, 0.0859], ["Ge", 0.9968, 0.5018, 0.0862], ["Ge", 0.2501, 0.7529, 0.0853], ["Ge", 0.5044, 0.0016, 0.0832], ["Ge", 0.7418, 0.2539, 0.0825], ["Ge", 0.5025, 0.5024, 0.0828], ["Ge", 0.7524, 0.7473, 0.0821], ["Ge", 0.1234, 0.3775, 0.0468], ["Ge", 0.3738, 0.1307, 0.0429], ["Ge", 0.1308, 0.8721, 0.0398], ["Ge", 0.3823, 0.639, 0.0435], ["Ge", 0.6122, 0.3732, 0.036], ["Ge", 0.865, 0.1215, 0.042], ["Ge", 0.6313, 0.8767, 0.04], ["Ge", 0.8799, 0.6166, 0.0394], ["Ge", 0.9848, 0.2639, 0.0057], ["Ge", 0.2749, 0.9877, 0.999], ["Ge", 0.0438, 0.7089, 0.0003], ["Ge", 0.2543, 0.5038, 0.0091], ["Ge", 0.4452, 0.2811, 0.995], ["Ge", 0.7648, 0.9878, 0.9944], ["Ge", 0.4871, 0.7768, 0.9971], ["Ge", 0.7672, 0.4744, 0.9961], ["Nb", 0.737, 0.4249, 0.8273], ["Sm", 0.094, 0.3309, 0.576], ["O", 0.1294, 0.3812, 0.7986], ["O", 0.6543, 0.6513, 0.4478], ["O", 0.4957, 0.8887, 0.7291], ["O", 0.6714, 0.016, 0.954], ["Sm", 0.5051, 0.4036, 0.7556], ["Nb", 0.8033, 0.922, 0.7935], ["O", 0.5478, 0.5316, 0.5658], ["Nb", 0.9172, 0.3528, 0.9165], ["Nb", 0.9241, 0.8873, 0.9177], ["O", 0.6866, 0.9498, 0.6765], ["Sm", 0.3506, 0.5066, 0.5799], ["Nb", 0.8936, 0.3891, 0.5027], ["O", 0.9102, 0.9594, 0.5537], ["O", 0.11, 0.5968, 0.6057], ["O", 0.8771, 0.2976, 0.7473], ["O", 0.1173, 0.1223, 0.4368], ["O", 0.6882, 0.7871, 0.776], ["Sm", 0.3276, 0.7575, 0.7547], ["O", 0.3342, 0.3271, 0.7643], ["O", 0.8356, 0.8338, 0.4537], ["Sm", 0.8487, 0.2888, 0.6535], ["Sm", 0.1057, 0.4977, 0.6616], ["Nb", 0.3773, 0.8501, 0.5604], ["O", 0.4079, 0.1652, 0.6605], ["O", 0.8984, 0.8927, 0.6371], ["O", 0.9313, 0.1057, 0.6396], ["Nb", 0.4029, 0.7984, 0.8703], ["O", 0.781, 0.2532, 0.4855], ["Sm", 0.58, 0.6492, 0.8073], ["Sm", 0.211, 0.7434, 0.6349], ["O", 0.9308, 0.6125, 0.7636], ["O", 0.018, 0.8013, 0.8803], ["O", 0.3409, 0.3978, 0.9824], ["O", 0.3533, 0.8527, 0.4457], ["O", 0.9015, 0.935, 0.9752], ["O", 0.0083, 0.2512, 0.8816], ["O", 0.5145, 0.7925, 0.5407], ["Nb", 0.1375, 0.0322, 0.746], ["O", 0.6834, 0.015, 0.7588], ["Sm", 0.019, 0.7667, 0.7354], ["O", 0.7521, 0.5151, 0.9471], ["O", 0.6323, 0.7083, 0.6918], ["O", 0.0318, 0.772, 0.5163], ["O", 0.4936, 0.5269, 0.4814], ["Nb", 0.6746, 0.9929, 0.8948], ["Nb", 0.1878, 0.3399, 0.7419], ["O", 0.4078, 0.7728, 0.8146], ["O", 0.8797, 0.3997, 0.441], ["O", 0.1607, 0.6545, 0.4469], ["O", 0.7808, 0.8123, 0.9129], ["Nb", 0.864, 0.4636, 0.7404], ["O", 0.7856, 0.7442, 0.5279], ["O", 0.2895, 0.7101, 0.8954], ["O", 0.0681, 0.009, 0.8952], ["Nb", 0.6259, 0.3782, 0.5658], ["O", 0.3369, 0.7766, 0.6894], ["O", 0.522, 0.0301, 0.4667], ["O", 0.8704, 0.3522, 0.9799], ["O", 0.8063, 0.1412, 0.7005], ["O", 0.3063, 0.9402, 0.8669], ["O", 0.4631, 0.2009, 0.9525], ["O", 0.4868, 0.3657, 0.6099], ["O", 0.2094, 0.4539, 0.5421], ["Sm", 0.6237, 0.6365, 0.5175], ["O", 0.1685, 0.643, 0.7707], ["O", 0.4721, 0.4202, 0.6901], ["O", 0.7231, 0.9289, 0.842], ["O", 0.7486, 0.2588, 0.8078], ["Nb", 0.6509, 0.8417, 0.7207], ["O", 0.2416, 0.3739, 0.6902], ["O", 0.0089, 0.3552, 0.6338], ["O", 0.4594, 0.6052, 0.7516], ["Nb", 0.1262, 0.1479, 0.9137], ["O", 0.5321, 0.6846, 0.8701], ["O", 0.0375, 0.2374, 0.9559], ["O", 0.7302, 0.3252, 0.6039], ["O", 0.1705, 0.8764, 0.7698], ["O", 0.7354, 0.5813, 0.8485], ["Nb", 0.0637, 0.5382, 0.7959], ["O", 0.7331, 0.4496, 0.5259], ["Sm", 0.4094, 0.0795, 0.9065], ["Sm", 0.6746, 0.6523, 0.9104], ["Nb", 0.8963, 0.847, 0.5092], ["Nb", 0.0004, 0.0026, 0.5994], ["O", 0.5718, 0.4429, 0.819], ["Nb", 0.7396, 0.1725, 0.7549], ["Sm", 0.4071, 0.9694, 0.6766], ["O", 0.0234, 0.9722, 0.7112], ["O", 0.5195, 0.906, 0.8988], ["Sm", 0.4648, 0.6155, 0.6828], ["O", 0.8374, 0.8673, 0.7256], ["O", 0.2806, 0.2058, 0.4803], ["O", 0.3888, 0.8819, 0.6152], ["O", 0.2766, 0.0346, 0.7196], ["O", 0.9087, 0.4336, 0.8094], ["O", 0.0978, 0.2028, 0.7412], ["O", 0.3329, 0.5831, 0.6388], ["Sm", 0.9772, 0.2385, 0.8061], ["O", 0.2289, 0.0658, 0.9551], ["O", 0.0934, 0.6866, 0.6843], ["Sm", 0.0905, 0.6004, 0.5411], ["O", 0.1118, 0.0774, 0.8034], ["O", 0.7159, 0.4876, 0.7662], ["O", 0.9866, 0.9893, 0.4772], ["O", 0.9543, 0.4535, 0.5513], ["O", 0.792, 0.364, 0.8822], ["O", 0.0103, 0.7522, 0.9516], ["Sm", 0.112, 0.1107, 0.5059], ["Sm", 0.4381, 0.1335, 0.5091], ["O", 0.0009, 0.4828, 0.9173], ["O", 0.2783, 0.718, 0.5626], ["O", 0.2558, 0.1914, 0.8877], ["O", 0.9969, 0.5267, 0.4828], ["O", 0.8741, 0.0765, 0.7891], ["O", 0.948, 0.8516, 0.8009], ["O", 0.329, 0.9954, 0.536], ["O", 0.0107, 0.2707, 0.5108], ["O", 0.085, 0.5873, 0.8464], ["O", 0.6071, 0.2481, 0.7405], ["O", 0.0858, 0.1267, 0.572], ["O", 0.8441, 0.0272, 0.9006], ["O", 0.1252, 0.9109, 0.6118], ["O", 0.1547, 0.5993, 0.9803], ["Nb", 0.854, 0.982, 0.6796], ["O", 0.8367, 0.4633, 0.6872], ["Sm", 0.1118, 0.6466, 0.9065], ["O", 0.2585, 0.3536, 0.6147], ["Sm", 0.1219, 0.9136, 0.8359], ["O", 0.5914, 0.1209, 0.8826], ["O", 0.5492, 0.2573, 0.5402], ["Nb", 0.3861, 0.3223, 0.6514], ["O", 0.3836, 0.8887, 0.9786], ["O", 0.5584, 0.7003, 0.9605], ["O", 0.0566, 0.4537, 0.7308]]}, "structure_after_r2scan": {"lattice_angstrom": [[11.361, 0.0, 0.0], [0.0, 11.361, 0.0], [0.0, 0.0, 33.532]], "sites_fractional": [["Ge", 0.0046, 0.011, 0.4173], ["Ge", 0.236, 0.2174, 0.4238], ["Ge", 0.0416, 0.5406, 0.4278], ["Ge", 0.2525, 0.7483, 0.4142], ["Ge", 0.461, 0.9537, 0.4214], ["Ge", 0.7779, 0.275, 0.4276], ["Ge", 0.5287, 0.5362, 0.4284], ["Ge", 0.7481, 0.7413, 0.4151], ["Ge", 0.1325, 0.3804, 0.3876], ["Ge", 0.3741, 0.113, 0.3803], ["Ge", 0.1197, 0.8731, 0.3776], ["Ge", 0.3865, 0.622, 0.3795], ["Ge", 0.625, 0.3769, 0.3877], ["Ge", 0.8661, 0.1307, 0.3811], ["Ge", 0.6181, 0.8706, 0.3792], ["Ge", 0.8891, 0.6193, 0.3811], ["Ge", 0.0031, 0.2549, 0.3412], ["Ge", 0.2466, 0.999, 0.337], ["Ge", 0.9974, 0.7483, 0.3367], ["Ge", 0.2531, 0.4966, 0.34], ["Ge", 0.5015, 0.2507, 0.3414], ["Ge", 0.746, 0.001, 0.3391], ["Ge", 0.5002, 0.7487, 0.3361], ["Ge", 0.751, 0.4959, 0.3408], ["Ge", 0.125, 0.125, 0.2965], ["Ge", 0.375, 0.375, 0.2965], ["Ge", 0.125, 0.625, 0.2965], ["Ge", 0.375, 0.875, 0.2965], ["Ge", 0.625, 0.125, 0.2965], ["Ge", 0.875, 0.375, 0.2965], ["Ge", 0.625, 0.625, 0.2965], ["Ge", 0.875, 0.875, 0.2965], ["Ge", 0.0, 0.0, 0.2541], ["Ge", 0.25, 0.25, 0.2541], ["Ge", 0.0, 0.5, 0.2541], ["Ge", 0.25, 0.75, 0.2541], ["Ge", 0.5, 0.0, 0.2541], ["Ge", 0.75, 0.25, 0.2541], ["Ge", 0.5, 0.5, 0.2541], ["Ge", 0.75, 0.75, 0.2541], ["Ge", 0.125, 0.375, 0.2118], ["Ge", 0.375, 0.125, 0.2118], ["Ge", 0.125, 0.875, 0.2118], ["Ge", 0.375, 0.625, 0.2118], ["Ge", 0.625, 0.375, 0.2118], ["Ge", 0.875, 0.125, 0.2118], ["Ge", 0.625, 0.875, 0.2118], ["Ge", 0.875, 0.625, 0.2118], ["Ge", 0.0, 0.25, 0.1694], ["Ge", 0.25, 0.0, 0.1694], ["Ge", 0.0, 0.75, 0.1694], ["Ge", 0.25, 0.5, 0.1694], ["Ge", 0.5, 0.25, 0.1694], ["Ge", 0.75, 0.0, 0.1694], ["Ge", 0.5, 0.75, 0.1694], ["Ge", 0.75, 0.5, 0.1694], ["Ge", 0.125, 0.125, 0.1271], ["Ge", 0.375, 0.375, 0.1271], ["Ge", 0.125, 0.625, 0.1271], ["Ge", 0.375, 0.875, 0.1271], ["Ge", 0.625, 0.125, 0.1271], ["Ge", 0.875, 0.375, 0.1271], ["Ge", 0.625, 0.625, 0.1271], ["Ge", 0.875, 0.875, 0.1271], ["Ge", 0.9991, 0.9975, 0.0833], ["Ge", 0.2501, 0.2459, 0.086], ["Ge", 0.9965, 0.5015, 0.0866], ["Ge", 0.2483, 0.7545, 0.0859], ["Ge", 0.5054, 0.0024, 0.0829], ["Ge", 0.7406, 0.2544, 0.0833], ["Ge", 0.5018, 0.5022, 0.0841], ["Ge", 0.7522, 0.7481, 0.0825], ["Ge", 0.1245, 0.377, 0.0475], ["Ge", 0.3759, 0.1314, 0.0415], ["Ge", 0.1296, 0.8739, 0.0396], ["Ge", 0.3797, 0.6374, 0.0454], ["Ge", 0.6101, 0.3747, 0.0366], ["Ge", 0.8635, 0.1207, 0.0434], ["Ge", 0.6308, 0.8755, 0.0389], ["Ge", 0.8805, 0.6179, 0.0393], ["Ge", 0.984, 0.2624, 0.0095], ["Ge", 0.2765, 0.9851, 0.9994], ["Ge", 0.0452, 0.7089, 0.0011], ["Ge", 0.2537, 0.5036, 0.0101], ["Ge", 0.445, 0.2859, 0.9939], ["Ge", 0.7662, 0.9907, 0.9946], ["Ge", 0.4821, 0.7711, 0.9989], ["Ge", 0.7665, 0.4747, 0.9981], ["Nb", 0.7367, 0.4153, 0.829], ["Sm", 0.0868, 0.3258, 0.5743], ["O", 0.1299, 0.3598, 0.7986], ["O", 0.6488, 0.6435, 0.4414], ["O", 0.5126, 0.8655, 0.729], ["O", 0.6765, 0.0272, 0.9533], ["Sm", 0.514, 0.3803, 0.7561], ["Nb", 0.7929, 0.9048, 0.8003], ["O", 0.5506, 0.5306, 0.5634], ["Nb", 0.9048, 0.3505, 0.9217], ["Nb", 0.9175, 0.8794, 0.9185], ["O", 0.677, 0.9439, 0.6738], ["Sm", 0.347, 0.4999, 0.5764], ["Nb", 0.8922, 0.3802, 0.4974], ["O", 0.9287, 0.9656, 0.5448], ["O", 0.1225, 0.5832, 0.6022], ["O", 0.8874, 0.2706, 0.7501], ["O", 0.1153, 0.118, 0.4313], ["O", 0.7091, 0.7675, 0.7728], ["Sm", 0.3318, 0.7624, 0.7481], ["O", 0.3402, 0.3048, 0.769], ["O", 0.8221, 0.8274, 0.4503], ["Sm", 0.8407, 0.2805, 0.6519], ["Sm", 0.1254, 0.4849, 0.6612], ["Nb", 0.3689, 0.849, 0.5544], ["O", 0.4085, 0.1578, 0.6577], ["O", 0.8783, 0.8964, 0.6268], ["O", 0.9355, 0.0991, 0.6383], ["Nb", 0.4033, 0.8118, 0.8631], ["O", 0.7768, 0.2488, 0.4793], ["Sm", 0.5797, 0.6421, 0.8059], ["Sm", 0.2222, 0.7397, 0.6327], ["O", 0.9366, 0.5912, 0.763], ["O", 0.0007, 0.79, 0.8801], ["O", 0.3409, 0.403, 0.9815], ["O", 0.3491, 0.8516, 0.4405], ["O", 0.903, 0.9426, 0.9741], ["O", 0.992, 0.2388, 0.8877], ["O", 0.5074, 0.8006, 0.533], ["Nb", 0.1448, 0.0148, 0.7428], ["O", 0.7102, 0.9846, 0.7549], ["Sm", 0.0158, 0.753, 0.7346], ["O", 0.754, 0.5005, 0.9472], ["O", 0.6526, 0.694, 0.687], ["O", 0.0364, 0.7726, 0.5057], ["O", 0.4868, 0.5246, 0.4773], ["Nb", 0.6693, 0.9862, 0.8962], ["Nb", 0.1997, 0.3242, 0.7432], ["O", 0.4266, 0.7894, 0.8084], ["O", 0.8808, 0.3924, 0.4348], ["O", 0.1594, 0.6466, 0.4411], ["O", 0.7695, 0.8092, 0.9195], ["Nb", 0.8704, 0.4401, 0.7429], ["O", 0.796, 0.7415, 0.526], ["O", 0.2594, 0.7433, 0.8766], ["O", 0.0664, 0.9988, 0.8977], ["Nb", 0.6264, 0.3768, 0.5613], ["O", 0.3651, 0.7671, 0.6815], ["O", 0.5214, 0.0252, 0.4623], ["O", 0.8683, 0.3504, 0.9846], ["O", 0.8069, 0.1258, 0.7], ["O", 0.3176, 0.9605, 0.8576], ["O", 0.4669, 0.2165, 0.9495], ["O", 0.4838, 0.3551, 0.6054], ["O", 0.2051, 0.4435, 0.5367], ["Sm", 0.624, 0.6388, 0.5139], ["O", 0.1778, 0.6177, 0.7704], ["O", 0.4957, 0.3956, 0.6871], ["O", 0.6969, 0.8923, 0.8455], ["O", 0.7474, 0.2529, 0.8087], ["Nb", 0.6673, 0.8228, 0.7182], ["O", 0.267, 0.376, 0.6946], ["O", 0.0023, 0.3557, 0.6335], ["O", 0.4646, 0.5905, 0.7492], ["Nb", 0.1173, 0.1405, 0.9176], ["O", 0.5114, 0.6796, 0.8698], ["O", 0.0327, 0.2321, 0.9599], ["O", 0.7308, 0.3179, 0.5978], ["O", 0.1625, 0.8568, 0.7697], ["O", 0.733, 0.5756, 0.8486], ["Nb", 0.0702, 0.5205, 0.7957], ["O", 0.7297, 0.4441, 0.5204], ["Sm", 0.4069, 0.0946, 0.9015], ["Sm", 0.6637, 0.6446, 0.9108], ["Nb", 0.8982, 0.8456, 0.5032], ["Nb", 0.9987, 0.9981, 0.5961], ["O", 0.572, 0.4321, 0.8207], ["Nb", 0.7528, 0.1526, 0.7569], ["Sm", 0.44, 0.959, 0.6727], ["O", 0.0235, 0.9662, 0.7097], ["O", 0.5108, 0.9077, 0.8996], ["Sm", 0.4833, 0.5965, 0.6807], ["O", 0.8465, 0.8379, 0.7098], ["O", 0.2762, 0.2036, 0.4753], ["O", 0.3903, 0.8844, 0.608], ["O", 0.2894, 0.9808, 0.7193], ["O", 0.9089, 0.4207, 0.8107], ["O", 0.1387, 0.1813, 0.7286], ["O", 0.3365, 0.5655, 0.6386], ["Sm", 0.972, 0.2243, 0.8164], ["O", 0.233, 0.0623, 0.9548], ["O", 0.1137, 0.6795, 0.6846], ["Sm", 0.085, 0.5978, 0.537], ["O", 0.1051, 0.0658, 0.7976], ["O", 0.7204, 0.4699, 0.7677], ["O", 0.9774, 0.9845, 0.4683], ["O", 0.9462, 0.4481, 0.5465], ["O", 0.7876, 0.358, 0.8838], ["O", 0.0088, 0.7509, 0.9524], ["Sm", 0.1082, 0.0904, 0.5044], ["Sm", 0.434, 0.1301, 0.5058], ["O", 0.9966, 0.4737, 0.9184], ["O", 0.2776, 0.7127, 0.5576], ["O", 0.2342, 0.1958, 0.8878], ["O", 0.9963, 0.5166, 0.4777], ["O", 0.8548, 0.0633, 0.8007], ["O", 0.939, 0.8389, 0.8007], ["O", 0.3076, 0.9881, 0.529], ["O", 0.0038, 0.2608, 0.5066], ["O", 0.0814, 0.5739, 0.8459], ["O", 0.6116, 0.2103, 0.7437], ["O", 0.0888, 0.1226, 0.5714], ["O", 0.8404, 0.0097, 0.8933], ["O", 0.1177, 0.8999, 0.6073], ["O", 0.1571, 0.6011, 0.9806], ["Nb", 0.8483, 0.9723, 0.6745], ["O", 0.8243, 0.445, 0.6916], ["Sm", 0.1125, 0.6407, 0.9064], ["O", 0.2532, 0.3487, 0.6165], ["Sm", 0.1245, 0.8975, 0.8368], ["O", 0.5978, 0.116, 0.8789], ["O", 0.5489, 0.2604, 0.5342], ["Nb", 0.391, 0.3151, 0.6497], ["O", 0.3778, 0.8794, 0.9794], ["O", 0.5431, 0.6895, 0.9613], ["O", 0.058, 0.4291, 0.7307]]}, "definitions": "The barrier for holes is the channel's valence edge less the insulator's, and that for electrons is the insulator's conduction edge less the channel's. By our own rule, the glass's valence edge passes over one filled level for every 20 anions, which in oxides usually puts it 0.2 to 0.7 eV under the highest, and with nitrogen can put it further. Its conduction edge passes over up to as many empty levels that are spread over fewer than ten atoms.", "run_times": ["r²SCAN and HSE06 on the channel's crystal in our DFT code (8 atoms): 44 s on 16 vCPUs (Intel Xeon).", "melt, quench and vibrations of the glass with PET-MAD, 6 runs (96 atoms): 1,449 to 2,962 s each on 4 vCPUs (AMD EPYC).", "r²SCAN relaxation of the glass in our DFT code, 6 runs (96 atoms): 382 to 1,274 s each on 16 vCPUs (Intel Xeon).", "levels of the glass in our DFT code, once with HSE06 and twice with dielectric-dependent PBE0, 6 runs (96 atoms): 202 to 766 s each on 16 vCPUs (AMD EPYC, Intel Xeon).", "melt and quench of the insulator on the channel with PET-MAD, 10 runs (224 atoms): 546 to 1,576 s each on 16 vCPUs (AMD EPYC, Intel Xeon).", "r²SCAN relaxation of the stack in our DFT code, 10 runs (224 atoms): 318 to 678 s each on 16 vCPUs (AMD EPYC, Intel Xeon)."]}